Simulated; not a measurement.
{"material": "amorphous Sb₄₀Ge₉Te₅₁", "family": "selector and phase-change alloys", "design": {"base": "Te", "second": "Ge", "second_percent": 9, "third": "Sb", "third_percent": 40, "fourth": null, "fourth_percent": 0}, "nominal_atomic_percent": {"Ge": 9.0, "Sb": 40.0, "Te": 51.0}, "method": "A learned potential (a NEP) cooled 6 melts of about 100 atoms (starting temperature 1200 K) at 0.7 to 6.3 K/ps, under 0.3 GPa, and another, PET-MAD, annealed them. r²SCAN+rVV10 then relaxed each glass's atoms and volume at 0 K. The melts were cooled under a load, which was chosen to bring six trial glasses near their measured densities. So fast a quench leaves more disorder than a real glass has, and the composition may really crystallise or unmix. The cells were relaxed in r²SCAN+rVV10 at one k-point, without spin, first by VASP and then more tightly by our DFT code, which moved a cell's atoms by up to 0.66 Å. The density, the neighbours, the spectrum and HSE06's levels are our DFT code's, of the cells as it left them. The moduli, the formation energy and any dielectric constant are VASP's, of the cells as VASP had left them. A cell counts as relaxed if no force is over 0.15 eV/Å. A learned potential proposes how the ions follow a strain or a field, and directions in which it slides are pinned. That can leave one cell's modulus a fifth too high. The moduli are Voigt's averages, an upper bound. Neighbours are counted within 0.4 Å of the sum of their covalent radii but not across four-membered rings, and their means are over the atoms. The mean bond length averages each kind of bond's median. The formation energy is from the elements' crystals and molecules, whose runs had their own cutoff and k-meshes, with no correction. The electrons' responses are plain r²SCAN's. The spectrum is our DFT code's, of independent electrons on a 2×2×2 mesh, with the empty bands raised by HSE06's shift. Tauc's line is fitted where α is 100,000 to 400,000 per cm. The index is at 1550 nm, from that spectrum alone. The index leaves out the defects' absorption, below the Tauc gap or under 0.25 eV in r²SCAN. A nearly gapless cell's index can be a fifth from the others'. The gap between a cell's HSE06 levels is left out where its gap at Γ in r²SCAN+rVV10 is under 0.25 eV, as such a cell may have a lower state with spin.", "check_against_measurements": {"summary": "Against measurements on chalcogenide films and glasses, this method's mean error, and its root-mean-square error in a change, were: density 3% low and 4% (32 cases, and 1 with no value); Young's modulus 14% low and 20% (32 cases); index 7% high and 11% (18 cases); dielectric constant κ 4% high and 24% (8 cases, and 2 with no value); Tauc gap 22% low and 29% (27 cases). Over amorphous materials of all sorts, they were 1% high and 2% for 50 bond lengths, and 1% high and 13% for 53 coordination numbers. Between like materials the Tauc gap did no better than predicting no change. There were too few cases to judge dielectric constant κ. No formation energy or thermal conductivity was compared. The check didn't have our DFT code's relaxation, spectra and levels, so the errors with those are untested.", "properties": {"density": {"bar": "met", "least_change_taken_as_resolved": "10%"}, "Young's modulus": {"bar": "missed, with an error in a change of 20%, against a bar of 13% and 44% for predicting no change", "least_change_taken_as_resolved": "22%"}, "refractive index": {"bar": "missed, with an error in a change of 11%, against a bar of 3.5% and 22% for predicting no change", "least_change_taken_as_resolved": "13%"}, "mean bond length": {"bar": "missed, with an error in a change of 2.7% among films, against a bar of 2% and 22% for predicting no change", "least_change_taken_as_resolved": "4%"}, "mean coordination number": {"bar": "missed, with an error in a change of 13% (15% among films), against a bar of 10% and 69% for predicting no change", "least_change_taken_as_resolved": "17%"}}, "failed": {"Tauc gap, between like materials": "an error in a change of 29%, against a bar of 9% and 24% for predicting no change"}}, "density_g_per_cm3": {"mean": 5.821, "standard_error": 0.038, "cells": 6}, "youngs_modulus_gpa": null, "refractive_index": {"mean": 5.137, "standard_error": 0.127, "cells": 6}, "tauc_gap_ev": {"mean": 0.584, "standard_error": 0.032, "cells": 6}, "mean_coordination": {"mean": 2.73, "standard_error": 0.031, "cells": 6}, "mean_bond_length_angstrom": {"mean": 2.852, "standard_error": 0.007, "cells": 6}, "formation_energy_ev_per_atom": {"mean": 0.029, "standard_error": 0.004, "cells": 6}, "reuss_lower_bound_on_youngs_modulus_gpa": null, "neighbours": {"Ge": {"Ge": {"number": 0.111, "median_distance_angstrom": 2.562}, "Sb": {"number": 0.63, "median_distance_angstrom": 2.71}, "Te": {"number": 2.667, "median_distance_angstrom": 2.735}}, "Sb": {"Ge": {"number": 0.142, "median_distance_angstrom": 2.71}, "Sb": {"number": 0.825, "median_distance_angstrom": 2.924}, "Te": {"number": 2.229, "median_distance_angstrom": 2.88}}, "Te": {"Ge": {"number": 0.471, "median_distance_angstrom": 2.735}, "Sb": {"number": 1.748, "median_distance_angstrom": 2.88}, "Te": {"number": 0.026, "median_distance_angstrom": 2.91}}}, "spectrum": {"note": "Near and below the gap it includes the defect states that so fast a quench leaves. There one cell's transition can dominate, and so coarse a mesh can exaggerate it.", "photon_energy_ev": [0.1, 0.6, 1.1, 1.6, 2.1, 2.6, 3.1, 3.6], "epsilon_2": [0.0, 2.155, 10.745, 19.062, 22.914, 22.867, 19.512, 15.639]}, "each_cells_hse06_gap_between_levels_at_gamma_ev": null, "hse06_shift_of_the_spectrum_ev": 0.245, "each_cells_refractive_index": [5.428, 5.301, 5.278, 5.007, 5.243, 4.534], "notes_on_the_results": {"why_null": "Values of each_cells_hse06_gap_between_levels_at_gamma_ev, youngs_modulus_gpa and reuss_lower_bound_on_youngs_modulus_gpa that aren't known to be sound are left out.", "remarks": ["3 of the 6 melts showed Bragg peaks at first, and ended amorphous only when cooled again, faster.", "Cell 2 gave no response to a field. As VASP had left it, its gap in r²SCAN is under 0.25 eV, which is too narrow for a finite field.", "Cell 3 gave no response to a field. The electrons didn't reach self-consistency.", "Cell 4 gave no response to a field. As VASP had left it, its gap in r²SCAN is under 0.25 eV, which is too narrow for a finite field.", "HSE06's highest filled and lowest empty levels at Γ may be a defect's.", "HSE06's shift is how much further apart it puts the six levels on each side of the gap, on average, than r²SCAN does.", "Tauc's line is fitted to the cells' mean r²SCAN spectrum of independent electrons, raised by HSE06's shift, where α is 100,000 to 400,000 cm⁻¹.", "The cells that have a spectrum have a mean density of 5.821 g/cm³.", "These cells' mean spectrum absorbs at the index's wavelength (α is about 40,000 cm⁻¹), so that figure is the real part."]}, "run_times": ["melt and quench on a learned NEP in LAMMPS, and an anneal on PET-MAD-S 1.6, 6 runs (100 atoms): 884 to 2,025 s each on 4 vCPUs (AMD EPYC).", "r²SCAN+rVV10 relaxation in our DFT code, 6 runs (100 atoms): 71 to 249 s each on 8 vCPUs (AMD EPYC).", "r²SCAN optical spectrum and HSE06 levels in our DFT code, 6 runs (100 atoms): 145 to 332 s each on 16 vCPUs (AMD EPYC, Intel Xeon)."]}